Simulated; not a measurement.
{"formula": "ZnMnO(AsO4)", "space_group": "Pnma", "property": "dielectric response", "method": {"name": "r²SCAN+U (U = 1.7 eV on Mn) finite displacements for the vibrations and the Born charges, by forces and Berry phases, and HSE06 perturbation theory for the electronic permittivity, at 0 K, in its magnetic order and averaged over that order's domains", "program": "dft", "known_error": "In our tests of this method on magnetic insulators in which HSE06 gave a value, most of them with a U, the electronic permittivity was typically 5% from the measured one (12 crystals, whose mean errors reached 10%), and the static one typically 7% (15, many measured at room temperature, whose mean errors reached 21%)."}, "notes": ["Perturbation theory here doesn't take r²SCAN with spin, so the electronic permittivity is HSE06's, on the same structure.", "The indices and the reflectance, at normal incidence, hold well below the gap and above the vibrations, and the polarisability is by Clausius and Mossotti's relation. A single permittivity is a mean over directions, and the single index and the reflectance follow from the mean electronic permittivity. The principal indices are listed lowest first, and the birefringence is their spread.", "Tensors have x along a and y in the plane of a and b, and a Born tensor is that of the atom at its site's listed position, with a row for each direction of the field. An element's sites are numbered in the structure's order.", "The listed frequencies are harmonic, at Γ and transverse, with each degenerate set given once. Stability away from Γ wasn't calculated.", "The remaining notes are on the crystal's structure and ground state.", "In our tests on oxides, the gap in r²SCAN with a U missed measured ones by 0.5 eV on average, and was about as often too wide as too narrow.", "r²SCAN+U can choose the wrong magnetic order, or give one to a crystal that really has none."], "caution": "Some of these results are doubtful; see the notes after them.", "structure": {"cell": {"a": 8.028, "b": 6.121, "c": 8.261}, "sites": [["Zn", "4c", 0.0161, 0.25, 0.3066], ["Mn", "4a", 0, 0, 0], ["As", "4c", 0.3552, 0.25, 0.8327], ["O", "4c", 0.0103, 0.25, 0.5323], ["O", "4c", 0.1651, 0.25, 0.9178], ["O", "4c", 0.4012, 0.25, 0.4052], ["O", "8d", 0.128, 0.5227, 0.2153]], "relaxed_in": "r²SCAN+U (U = 1.7 eV on Mn)", "starting_structure": "a calculated one from the Materials Project"}, "values": {"static_permittivity": 10.2, "electronic_permittivity": 3.59, "ionic_permittivity": 6.62, "refractive_index": 1.89, "principal_refractive_indices": [1.756, 1.89, 2.026], "birefringence": 0.27, "reflectance_below_the_gap": 0.095, "electronic_polarisability_Å3_per_formula_unit": 11.2, "static_permittivity_tensor": [[7.33, 0, 0], [0, 15.9, 0], [0, 0, 7.4]], "electronic_permittivity_tensor": [[3.08, 0, 0], [0, 4.1, 0], [0, 0, 3.57]], "born_charges_e": [{"site": "Zn", "mean": 2.17, "tensor": [[1.51, 0, -0.31], [0, 2.35, 0], [0.23, 0, 2.65]]}, {"site": "Mn", "mean": 3.34, "tensor": [[2.35, 0.62, 0.17], [-0.64, 4.51, 0.57], [0.26, 0.13, 3.15]]}, {"site": "As", "mean": 3.74, "tensor": [[3.83, 0, -0.67], [0, 3.58, 0], [0.08, 0, 3.81]]}, {"site": "O1", "mean": -1.61, "tensor": [[-1.43, 0, 0.54], [0, -1.11, 0], [0.62, 0, -2.29]]}, {"site": "O2", "mean": -1.86, "tensor": [[-2.55, 0, 0.68], [0, -1.59, 0], [0.61, 0, -1.43]]}, {"site": "O3", "mean": -2.06, "tensor": [[-1.14, 0, -0.17], [0, -3.39, 0], [-0.15, 0, -1.65]]}, {"site": "O4", "mean": -1.86, "tensor": [[-1.28, -0.24, -0.5], [-0.35, -2.18, -0.52], [-0.44, -0.59, -2.12]]}], "infrared_active_frequencies_cm-1": [68, 72, 79, 87, 101, 152, 154, 161, 181, 191, 228, 239, 259, 269, 272, 283, 303, 337, 345, 362, 364, 380, 386, 455, 464, 467, 468, 470, 486, 496, 518, 585, 591, 780, 800, 814, 842, 848, 903, 907], "permittivity_that_each_adds": [0.02, 2.44, 0.0, 0.38, 0.13, 0.25, 0.02, 0.1, 0.02, 0.06, 0.02, 0.07, 0.02, 0.0, 0.01, 0.01, 0.27, 0.35, 0.26, 0.05, 0.0, 0.17, 0.03, 0.0, 0.36, 0.04, 0.13, 0.02, 0.04, 0.26, 0.51, 0.07, 0.02, 0.14, 0.12, 0.04, 0.09, 0.0, 0.06, 0.02], "other_optical_frequencies_cm-1": [63, 63, 66, 77, 95, 100, 104, 132, 150, 152, 153, 156, 161, 167, 170, 191, 220, 232, 259, 262, 272, 289, 291, 305, 312, 328, 360, 372, 378, 385, 390, 393, 426, 429, 452, 465, 467, 470, 471, 520, 530, 553, 557, 557, 763, 777, 780, 781, 819, 856, 881, 893, 898], "highest_polar_longitudinal_frequency_cm-1": 946}, "ground_state": {"method": "r²SCAN+U", "program": "dft", "energy_above_hull_meV_per_atom": 26, "magnetic_order": "ferromagnetic"}, "notes_on_the_results": {"notes": ["Those differ slightly, which adds to the error of any difference between the runs, and can by itself fail a check.", "Of the 6.62 that the ions add to the mean permittivity, 2.44 comes from the vibration at 72 cm⁻¹ (kinetic energy 73% O and 19% Zn). The polar vibrations' mean frequency, weighted by what each adds and taken over inverse squares, is 107 cm⁻¹.", "The lowest optical vibration's kinetic energy is 93% Zn, and the highest one's 89% O.", "Where the gap without exact exchange is narrow or closed, as it is here, HSE06's electronic permittivity can be far off.", "The structure's symmetry forbids piezoelectricity.", "For comparison, the crystal was relaxed again and calculated wholly in PBEsol, with a U of 3.9 eV on Mn. Its volume there is 0.8% larger. Its gap on the k-mesh is then 0.95 eV. That gives a mean electronic permittivity of 4.43 and a static one of 11.2, with the lowest vibration at 61 cm⁻¹. That relaxation, and any run in PBEsol with phonons or Berry phases, count in this record's times, but not in its values.", "The remaining notes are on the crystal's structure and ground state.", "The crystal's relaxation began in space group P2_12_12_1 with 32 atoms in the primitive cell, and ended within 0.03 Å of the higher symmetry of space group Pnma.", "The gap depends on the magnetic order: on the k-points of the final runs in r²SCAN+U, an order with opposed spins at +1.5 meV per Mn has a gap about 0.4 eV wider than the given order's."]}, "run_times": {"this_property": ["r²SCAN+U finite-difference Γ-point phonons with their ground state (32 atoms, 54 k-points, spin-polarised): 39 min on 16 vCPUs (Intel Xeon).", "r²SCAN+U single point with Berry-phase polarisation, 49 runs (32 atoms, 150 k-points, spin-polarised): 51 s to 2.7 min each on 16 vCPUs (Intel Xeon), summing to 1.7 h.", "HSE06 single point (32 atoms, 24 k-points, spin-polarised): 17 min on 16 vCPUs (Intel Xeon).", "HSE06 DFPT permittivity and Born charges with their ground state (32 atoms, 24 k-points, further k-points of its own for the field's response, spin-polarised): 19 min on 32 vCPUs (Intel Xeon).", "r²SCAN+U finite-difference Γ-point phonons with their ground state (32 atoms, 240 k-points, spin-polarised): 5.6 h on 16 vCPUs (Intel Xeon).", "PBEsol+U single point, 2 runs (32 atoms, 24 k-points, spin-polarised): 45 to 50 s each on 4 vCPUs (Intel Xeon).", "PBEsol+U search for the lowest filling of the orbitals (32 atoms, 8 k-points, spin-polarised, light settings): 33 s on 4 vCPUs (Intel Xeon).", "PBEsol+U relaxation, 2 runs (32 atoms, spin-polarised): 38 s (24 k-points, 9 steps) and 48 s (96 k-points, 2 steps) on 16 vCPUs (Intel Xeon).", "PBEsol+U single point with band energies, 2 runs (32 atoms, 96 k-points, spin-polarised): 63 s (bands at 16 k-points) and 2.1 min (bands at 89 k-points) on 16 vCPUs (Intel Xeon).", "PBEsol+U DFPT Γ-point phonons, permittivity and Born charges with their ground state (32 atoms, 54 k-points, further k-points of its own for the field's response, spin-polarised): 13 min on 16 vCPUs (Intel Xeon).", "PBEsol+U DFPT Γ-point phonons with their ground state (32 atoms, 240 k-points, spin-polarised): 26 min on 16 vCPUs (Intel Xeon).", "Together these used 153 vCPU-hours."]}}